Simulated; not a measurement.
{"title": "On CuCl₂(001), one Cu atom takes 2 dmae in exchange for the surface's halide", "sort": "ligand exchange", "process": "A model of a step in thermal atomic layer etching. Materials and reagents are varied systematically, so this pair needn't be a known or workable etch.", "surface": "CuCl₂(001). The reacting atom is one of the top Cu atoms, chosen for its low coordination. It starts with 4 Cl as neighbours, of which no Cl is terminal.", "notation": "Each energy is that of its equation's right side less the left, so it's negative where energy is released. What isn't in square brackets is a gas. dmae is 2-dimethylaminoethoxide.", "series": [{"series": "On chlorides, heavier halides and chlorinated surfaces, a metal atom takes 2 dmae in exchange for the surface's halide", "what_changes": "the surface", "here": "CuCl₂(001)"}, {"series": "On CuCl₂(001), one Cu atom takes 2 of an anionic ligand in exchange for the surface's halide", "what_changes": "the ligand", "here": "dmae"}, {"series": "On CuCl₂(001), one Cu atom takes one dmae after another", "what_changes": "their number", "here": 2}, {"series": "On chlorides, heavier halides and chlorinated surfaces, a metal atom takes as many dmae as its valence", "what_changes": "the surface", "here": "CuCl₂(001)"}], "method": {"slab": "The slab was cut from the crystal, at r²SCAN+rVV10's lattice, as a stoichiometric and nonpolar one whose ending the learned potential PET-MAD chose. Both its sides were relaxed in r²SCAN+rVV10 before its lowest atoms were held. Its ions start in high spin, all parallel. The searches for lower electronic states keep that order, and no Hubbard U is used. For this record DFT relaxed all but the 30 held atoms of the slab's 90 (Cu₃₀Cl₆₀), in a periodic cell of 13.04 by 13.04 Å at 101° (1.67 nm²) that is 27.5 Å high.", "dft": "Plane-wave PAW DFT in our DFT code, with a cutoff of 570 eV (around which the plane waves fade out), the Γ point alone, Gaussian smearing of 0.02 eV and a dipole correction. Each gas is one molecule in a box, at the same cutoff. Structures were converged on r²SCAN+rVV10's own forces, to 0.03 eV/Å unless a doubt says otherwise, by our optimiser, in which a learned potential only chooses the next point. Each energy is then a single point with a search for lower electronic states, magnetic ones included. The values in HSE06-D3(BJ), rev-vdW-DF2 and RPBE are such single points on r²SCAN+rVV10's structures, and not those methods' own minima or saddles. RPBE has no dispersion term, so can put a state that dispersion binds, as it does a large adsorbed molecule, far too high.", "search": "Each changed surface was searched with the potential PET-MAD-S 1.6, learned from r²SCAN without spin, with D3(BJ) added, in 144 to 480 relaxations from random starts, short hot dynamics, ligands placed anew and hops of anions. The lowest forms were then annealed and ranked again by a second learned potential, for further starts. Only forms in which every ligand is whole and bonded to the reacting atom, and no other metal atom has moved by over 1.6 Å, were counted. Those counts include a deeper search, from new starts and with more moves of anions, for the surface with 2 dmae on its Cu atom and 2 Cl fewer and the surface without its Cu atom and 2 Cl. The vacancy was also searched without the limit on moves, which gained 0.1 eV at most. Molecules' shapes and spins were searched with the learned potential OrbMol-v2. DFT relaxed the lowest one or few of each, and its own lowest is given. A lower form may exist.", "crystal": "The bulk crystal is CuCl₂ in the space group C2/m, relaxed in r²SCAN+rVV10, with a 7×7×4 mesh of k-points. It starts as a ferromagnet, and its largest moment in μB ends at 0.7 in HSE06-D3(BJ), 0.5 in RPBE, 0.5 in rev-vdW-DF2 and 0.6 in r²SCAN+rVV10."}, "known_errors": ["This sort missed our check against the temperatures at which chlorosilanes and TiCl₄ begin to etch fluoride powders, which tests only an order. Over 17 cases, the energy of an atom's whole removal from one flat face in r²SCAN+rVV10 put 28 of 38 like pairs (74%) in the measured order, where the mark was 75% and chance gives 50%. Those cases rest on seven slabs, and no other ligand or sort of surface was tested.", "A search with twice the effort and another seed led DFT to a form of one of the changed surfaces over 0.1 eV lower in 11 of 46 repeated cases (by up to 1.33 eV). Those repeats were made without any deeper search. On halides, slabs with 1.5 to 2.1 times the atoms changed 12 cases' energies by 0.076 eV on average (2.1% of their mean size), and by at most 0.22. VASP, on the same structures and where it found the same total moments, changed 26 cases' energies by 0.035 eV on average (1.3% of their mean size), and by at most 0.18. A finer k-mesh changed 24 cases' energies by 0.007 eV on average (0.2% of their mean size), and by at most 0.08.", "With two or more ligands on the atom, one search alone can miss a far lower form. ", "Molecules and crystals passed our check of the changes between like cases, against measured or tabulated enthalpies, which include the vibrations that these energies lack. r²SCAN+rVV10's mean errors, with their shares of the enthalpies' mean size, were 0.17 eV (5%) for 19 sublimations of halides, 0.10 eV (9%) for 13 gaseous dimers and adducts, 0.31 eV (33%) for 9 gas reactions that each exchange two to four F for Cl (half of it from InF₃ alone) and 0.33 eV (35%) for 4 reactions that form gaseous acetylacetonates. In the first two groups its values mostly lie above the enthalpies. On r²SCAN+rVV10's structures the four shares were 4, 8, 50 and 52% in HSE06-D3(BJ); 11, 10, 39 and 46% in rev-vdW-DF2; 43, 42, 41 and 53% in RPBE; 4, 5, 35 and 24% in ωB97M-V.", "Energies are electronic ones, extrapolated to no smearing, with no zero-point, thermal or entropy terms and no spin–orbit coupling. They hold for this slab and coverage, and the slab's size wasn't varied for this case.", "These are differences between minima. No barrier was calculated, nor any decomposition of the ligands, and each gas is the one written molecule, though some would condense or form larger ones."], "doubts": ["Some of these results are doubtful; see the notes after them."], "values": [{"quantity": "energy to take up the last ligand from its acid", "definition": "[the surface with 1 dmae on its Cu atom and 1 Cl fewer] + Hdmae → [the surface with 2 dmae on its Cu atom and 2 Cl fewer] + HCl", "eV": {"r²SCAN+rVV10": 0.71, "HSE06-D3(BJ)": 0.92, "rev-vdW-DF2": 0.52, "RPBE": 0.97}, "agreement": "The 3 methods with dispersion agree on the sign, and span 0.40 eV, or 56% of r²SCAN+rVV10's value. RPBE, without dispersion, has the same sign as r²SCAN+rVV10."}, {"quantity": "energy for the atom to leave with its ligands", "definition": "[the surface with 2 dmae on its Cu atom and 2 Cl fewer] → [the surface without its Cu atom and 2 Cl] + Cu(dmae)₂", "eV": {"r²SCAN+rVV10": 2.64, "HSE06-D3(BJ)": 2.61, "rev-vdW-DF2": 2.32, "RPBE": 0.29}, "agreement": "The 3 methods with dispersion agree on the sign, and span 0.32 eV, or 12% of r²SCAN+rVV10's value. RPBE, without dispersion, has the same sign as r²SCAN+rVV10."}, {"quantity": "energy for the atom to leave as its plain halide", "definition": "[the starting surface] → [the surface without its Cu atom and 2 Cl] + CuCl₂", "eV": {"r²SCAN+rVV10": 3.57, "HSE06-D3(BJ)": 3.71, "rev-vdW-DF2": 2.79, "RPBE": 1.26}, "agreement": "The 3 methods with dispersion agree on the sign, and span 0.92 eV, or 26% of r²SCAN+rVV10's value. RPBE, without dispersion, has the same sign as r²SCAN+rVV10."}, {"quantity": "energy of the whole removal from this site", "definition": "[the starting surface] + 2 Hdmae → [the surface without its Cu atom and 2 Cl] + Cu(dmae)₂ + 2 HCl", "eV": {"r²SCAN+rVV10": 3.44, "HSE06-D3(BJ)": 3.81, "rev-vdW-DF2": 2.94, "RPBE": 2.1}, "agreement": "The 3 methods with dispersion agree on the sign, and span 0.87 eV, or 25% of r²SCAN+rVV10's value. RPBE, without dispersion, has the same sign as r²SCAN+rVV10."}, {"quantity": "energy of the whole removal from the bulk crystal", "definition": "[one Cu atom's share of the bulk crystal] + 2 Hdmae → Cu(dmae)₂ + 2 HCl", "eV": {"r²SCAN+rVV10": 1.89, "HSE06-D3(BJ)": 2.21, "rev-vdW-DF2": 1.72, "RPBE": 1.37}, "agreement": "The 3 methods with dispersion agree on the sign, and span 0.49 eV, or 26% of r²SCAN+rVV10's value. RPBE, without dispersion, has the same sign as r²SCAN+rVV10."}], "notes": ["In 5 of the slabs the program warned of a lower magnetic state than the order that is kept.", "In the search for the surface with 2 dmae on its Cu atom and 2 Cl fewer, the learned potential met a form 0.12 eV below its own lowest, in which a ligand was no longer bonded to the reacting atom, and which DFT didn't calculate. That form was passed over, so the state may be metastable.", "In RPBE and rev-vdW-DF2 a slab has next to no gap where r²SCAN+rVV10 gives it one, so those values are less sure.", "HSE06-D3(BJ)'s values are less sure, since the program warned of the surface with 2 dmae on its Cu atom and 2 Cl fewer and the surface without its Cu atom and 2 Cl (lower energy magnetic state).", "rev-vdW-DF2's values are less sure, since the program warned of the starting surface, the surface with 1 dmae on its Cu atom and 1 Cl fewer, the surface with 2 dmae on its Cu atom and 2 Cl fewer, the surface without its Cu atom and 2 Cl and CuCl₂ (lower energy magnetic state, fractionally occupied shell).", "RPBE's values are less sure, since the program warned of the starting surface, the surface with 1 dmae on its Cu atom and 1 Cl fewer, the surface with 2 dmae on its Cu atom and 2 Cl fewer, the surface without its Cu atom and 2 Cl and CuCl₂ (lower energy magnetic state, changed orbitals)."], "states": {"about": "All of these are r²SCAN+rVV10's, unless a key names another method. An atom's number is its place in the cell, and a bonded neighbour is any atom within about 1.3 times the sum of the covalent radii. Atoms' moments are Hirshfeld's. A slab's gap and edges are those of the whole thin slab at its k-points, surface states and underside included, so they aren't the material's own. Where a molecule has no bound empty level, its LUMO is a state of its box. The dipole is the whole cell's, and is positive where its positive end is on top. Numbers differ from state to state. Positions are those of the reacting atom, its ligands and their bonded neighbours, or of the atoms around a vacancy, with the vacuum along +z.", "each": [{"state": "the starting surface", "formula": "Cu₃₀Cl₆₀", "bonded_neighbours_Å": {"Cu22": "Cl46 2.28, Cl54 2.28, Cl73 2.28, Cl81 2.28"}, "bonds_that_tie_it_to_the_surface_Å": {"Cu22": [2.28, 2.28, 2.28, 2.28]}, "bader_charges_e": {"Cu22": 1.01}, "moments_muB": {"cell": 30.0, "Cu22": 0.58, "sizes on the other Cu": "0.58 to 0.58"}, "gap_eV": {"r²SCAN+rVV10": 0.87, "HSE06-D3(BJ)": 2.53}, "band_edges_from_the_vacuum_eV": {"r²SCAN+rVV10": {"highest_filled": -7.12, "lowest_empty": -6.25}, "HSE06-D3(BJ)": {"highest_filled": -7.99, "lowest_empty": -5.46}}, "dipole_e_Å": 0.0, "positions_Å": "Cu22 5.84 7.99 13.11; Cl46 7.50 8.77 11.75; Cl54 5.40 6.21 11.75; Cl73 6.27 9.77 14.47; Cl81 4.18 7.21 14.47"}, {"state": "the surface with 1 dmae on its Cu atom and 1 Cl fewer", "formula": "Cu₃₀C₄H₁₀NOCl₅₉", "other_starts_relaxed_by_dft_lie_higher_by_eV": [0.13, 0.18, 0.23, 0.23], "bonded_neighbours_Å": {"Cu22": "O90 1.96, N93 2.05, Cl80 2.32, Cl54 2.34, Cl72 2.53"}, "bonds_that_tie_it_to_the_surface_Å": {"Cu22": [2.32, 2.34, 2.53]}, "ligands'_bonds_to_metal_atoms_Å": ["dmae: O90–Cu22 1.96, O90–Cu25 1.97, N93–Cu22 2.05"], "rise_from_its_starting_place_Å": 1.4, "bader_charges_e": {"Cu22": 1.05, "O90": -1.09, "N93": -1.03, "sum over the ligands": -0.31}, "moments_muB": {"cell": 30.0, "Cu22": 0.6, "O90": 0.21, "sizes on the other Cu": "0.57 to 0.60"}, "gap_eV": {"r²SCAN+rVV10": 0.63, "HSE06-D3(BJ)": 2.31}, "dipole_e_Å": 1.16}, {"state": "the surface with 2 dmae on its Cu atom and 2 Cl fewer", "formula": "Cu₃₀C₈H₂₀N₂O₂Cl₅₈", "other_starts_relaxed_by_dft_lie_higher_by_eV": [0.04, 0.04, 0.16], "bonded_neighbours_Å": {"Cu22": "O89 2.00, O105 2.00, Cl46 2.30, Cl54 2.31"}, "bonds_that_tie_it_to_the_surface_Å": {"Cu22": [2.3, 2.31]}, "ligands'_bonds_to_metal_atoms_Å": ["dmae: O89–Cu22 2.00, O89–Cu25 1.96", "dmae: O105–Cu18 2.00, O105–Cu22 2.00"], "rise_from_its_starting_place_Å": 0.01, "bader_charges_e": {"Cu22": 1.09, "O89": -1.13, "N92": -1.04, "O105": -1.1, "N108": -1.07, "sum over the ligands": -0.75}, "moments_muB": {"cell": 30.0, "Cu22": 0.59, "O89": 0.16, "O105": 0.21, "N108": 0.19, "sizes on the other Cu": "0.56 to 0.60"}, "gap_eV": {"r²SCAN+rVV10": 0.04, "HSE06-D3(BJ)": 0.31}, "band_edges_from_the_vacuum_eV": {"HSE06-D3(BJ)": {"highest_filled": -5.28, "lowest_empty": -4.98}}, "dipole_e_Å": 1.2, "positions_Å": "Cu18 7.75 10.51 13.08; Cu22 5.77 8.04 13.12; Cu25 3.75 5.60 13.13; Cl46 7.48 8.72 11.75; Cl54 5.44 6.20 11.76; O89 4.17 7.28 14.05; C90 3.89 7.41 15.44; C91 4.65 6.42 16.30; N92 4.47 6.68 17.72; C93 3.11 6.41 18.17; C94 5.42 5.92 18.51; H95 2.81 7.29 15.58; H96 4.14 8.43 15.74; H97 5.71 6.48 16.08; H98 4.33 5.39 16.05; H99 2.81 5.36 17.98; H100 2.40 7.06 17.66; H101 3.03 6.61 19.24; H102 6.44 6.17 18.19; H103 5.32 6.16 19.56; H104 5.29 4.83 18.39; O105 6.28 9.68 14.15; C106 6.64 9.50 15.52; C107 5.92 10.52 16.43; N108 6.50 10.56 17.75; C109 7.67 11.39 17.92; C110 6.52 9.31 18.48; H111 6.39 8.48 15.84; H112 7.72 9.62 15.65; H113 4.86 10.25 16.51; H114 6.00 11.51 15.99; H115 7.88 11.50 18.98; H116 7.49 12.37 17.48; H117 8.56 10.96 17.43; H118 7.36 8.67 18.17; H119 6.64 9.52 19.55; H120 5.60 8.76 18.31"}, {"state": "Hdmae", "formula": "C₄H₁₁NO", "bonded_neighbours_Å": {"H1": "O2 0.97"}, "bader_charges_e": {"H1": 0.57, "O2": -1.14, "N5": -1.05}}, {"state": "HCl", "formula": "HCl", "bonded_neighbours_Å": {"H1": "Cl2 1.28"}, "bader_charges_e": {"H1": 0.29, "Cl2": -0.29}}, {"state": "the surface without its Cu atom and 2 Cl", "formula": "Cu₂₉Cl₅₈", "other_starts_relaxed_by_dft_lie_higher_by_eV": [0.18, 0.59], "bonded_neighbours_Å": {"Cl53": "Cu24 2.13, Cu10 2.65", "Cl45": "Cu18 2.13, Cu6 2.65", "Cu24": "Cl53 2.13, Cl84 2.23, Cl61 2.26, Cl81 2.55", "Cu18": "Cl45 2.13, Cl69 2.23, Cl39 2.26, Cl70 2.55", "Cu10": "Cl54 2.27, Cl51 2.28, Cl62 2.29, Cl59 2.32, Cl53 2.65", "Cu6": "Cl54 2.27, Cl51 2.28, Cl46 2.29, Cl43 2.32, Cl45 2.65"}, "moments_muB": {"cell": 29.0, "sizes on the other Cu": "0.57 to 0.59"}, "gap_eV": {"r²SCAN+rVV10": 0.5, "HSE06-D3(BJ)": 2.05}, "dipole_e_Å": 0.07, "positions_Å": "Cu6 9.26 7.32 13.03; Cu10 7.19 4.78 13.03; Cu18 7.91 10.75 12.78; Cu24 3.55 5.42 12.78; Cl45 7.45 8.87 11.88; Cl53 5.30 6.25 11.88"}, {"state": "Cu(dmae)₂", "formula": "CuC₈H₂₀N₂O₂", "bonded_neighbours_Å": {"Cu1": "O18 1.87, O2 1.87, N5 2.05, N21 2.05"}, "bader_charges_e": {"Cu1": 1.05, "O2": -1.16, "N5": -1.04, "O18": -1.16, "N21": -1.04}, "moments_muB": {"molecule": 1.0, "Cu1": 0.59}, "homo_lumo_gap_eV": {"r²SCAN+rVV10": 1.77, "HSE06-D3(BJ)": 3.86}, "positions_Å": "Cu1 9.86 8.95 9.51; O2 10.31 7.93 8.01; C3 11.60 8.18 7.57; C4 11.97 9.64 7.83; N5 11.60 9.99 9.22; C6 12.57 9.46 10.19; C7 11.44 11.43 9.41; H8 11.70 7.99 6.49; H9 12.34 7.53 8.06; H10 11.36 10.27 7.17; H11 13.03 9.86 7.64; H12 12.68 8.38 10.05; H13 12.19 9.65 11.19; H14 13.55 9.93 10.06; H15 12.40 11.95 9.26; H16 10.71 11.81 8.70; H17 11.07 11.60 10.42; O18 9.46 9.90 11.07; C19 8.38 9.36 11.75; C20 7.38 8.77 10.77; N21 8.11 7.92 9.80; C22 8.48 6.63 10.37; C23 7.36 7.72 8.56; H24 7.86 10.13 12.35; H25 8.69 8.58 12.48; H26 6.93 9.58 10.20; H27 6.58 8.19 11.26; H28 7.59 6.03 10.60; H29 9.05 6.78 11.29; H30 9.11 6.10 9.65; H31 6.44 7.15 8.75; H32 7.11 8.69 8.13; H33 8.00 7.18 7.86"}, {"state": "CuCl₂", "formula": "CuCl₂", "bonded_neighbours_Å": {"Cu1": "Cl2 2.03, Cl3 2.03"}, "bader_charges_e": {"Cu1": 0.87, "Cl3": -0.43}, "moments_muB": {"molecule": 1.0, "Cu1": 0.49, "Cl2": 0.26, "Cl3": 0.26}}]}, "notes_on_the_results": {"doubts": ["In the surface with 2 dmae on its Cu atom and 2 Cl fewer one dmae is more a radical than an anion, with a Bader charge of -0.3 and a moment of 0.6 μB.", "In the surface with 2 dmae on its Cu atom and 2 Cl fewer the gap has closed, or nearly, so electrons have probably moved in a way that this functional and cell describe poorly."]}, "run_times": ["r²SCAN+rVV10 relaxation in our DFT code, with the learned potential PET-MAD choosing the steps, 17 runs (87 to 120 atoms): 189 to 583 s each on 16 vCPUs (AMD EPYC).", "r²SCAN+rVV10 single point in our DFT code, with a search for lower electronic states, 17 runs (87 to 120 atoms): 120 to 263 s each on 16 vCPUs (AMD EPYC).", "search for low forms with the learned potential PET-MAD and D3(BJ), 7 runs (87 to 120 atoms): 1,309 to 2,651 s each on 16 vCPUs (AMD EPYC, Intel Xeon).", "search for low forms with the learned potential PET-MAD and D3(BJ) (90 atoms): 885 s on 32 vCPUs (Intel Xeon).", "rev-vdW-DF2 single point in our DFT code, with a search for lower electronic states, 5 runs (87 to 120 atoms): 92 to 214 s each on 16 vCPUs (AMD EPYC).", "RPBE single point in our DFT code, with a search for lower electronic states, 5 runs (87 to 120 atoms): 75 to 232 s each on 16 vCPUs (AMD EPYC).", "HSE06-D3(BJ) single point in our DFT code, with a search for lower electronic states, 5 runs (87 to 120 atoms): 19 to 39 s each on one H200.", "anneals by molecular dynamics, and relaxations with a learned potential, and not DFT, 4 runs (87 to 120 atoms): 34 to 132 s each on one shared H100.", "search for a molecule's low forms with the learned potential OrbMol-v2, 4 runs (2 to 33 atoms): 9 to 146 s each on 8 vCPUs (AMD EPYC).", "r²SCAN+rVV10 relaxation of a molecule in our DFT code, with the learned potential OrbMol-v2 choosing the steps, 4 runs (2 to 33 atoms): 13 to 133 s each on 16 vCPUs (AMD EPYC).", "r²SCAN+rVV10 single point of a molecule in our DFT code, with a search for lower electronic states, 3 runs (2 to 17 atoms): 37 to 78 s each on 8 vCPUs (AMD EPYC).", "rev-vdW-DF2 single point of a molecule in our DFT code, with a search for lower electronic states, 3 runs (2 to 17 atoms): 21 to 66 s each on 8 vCPUs (AMD EPYC).", "RPBE single point of a molecule in our DFT code, with a search for lower electronic states, 3 runs (2 to 17 atoms): 9 to 74 s each on 8 vCPUs (AMD EPYC).", "HSE06-D3(BJ) single point of a molecule in our DFT code, with a search for lower electronic states, 3 runs (3 to 33 atoms): 17 to 21 s each on one H200.", "ωB97M-V single point of a molecule in our DFT code, with a search for lower electronic states, 3 runs (3 to 33 atoms): 19 to 27 s each on one H200.", "HSE06-D3(BJ) single point of a molecule in our DFT code, with a search for lower electronic states (2 atoms): 17 s on 8 vCPUs (AMD EPYC).", "ωB97M-V single point of a molecule in our DFT code, with a search for lower electronic states (2 atoms): 60 s on 8 vCPUs (AMD EPYC).", "r²SCAN+rVV10 single point of a molecule in our DFT code, with a search for lower electronic states (33 atoms): 97 s on 16 vCPUs (AMD EPYC).", "rev-vdW-DF2 single point of a molecule in our DFT code, with a search for lower electronic states (33 atoms): 44 s on 16 vCPUs (AMD EPYC).", "RPBE single point of a molecule in our DFT code, with a search for lower electronic states (33 atoms): 29 s on 16 vCPUs (AMD EPYC).", "r²SCAN+rVV10 single point of the bulk crystal in our DFT code, with a search for lower electronic states (3 atoms): 8 s on 16 vCPUs (AMD EPYC).", "rev-vdW-DF2 single point of the bulk crystal in our DFT code, with a search for lower electronic states (3 atoms): 7 s on 16 vCPUs (AMD EPYC).", "RPBE single point of the bulk crystal in our DFT code, with a search for lower electronic states (3 atoms): 7 s on 16 vCPUs (AMD EPYC).", "HSE06-D3(BJ) single point of the bulk crystal in our DFT code, with a search for lower electronic states (3 atoms): 12 s on one H100."]}